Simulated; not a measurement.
{"film": "amorphous In–Ga–Zn oxide (In:Ga:Zn = 5:1:3)", "defect": "one added H", "method": "Plane-wave PAW DFT in VASP 6.6.1, with the potentials In_d, Ga_d_GW, Zn, O and H, at 450 eV, in a periodic amorphous cell of about 72 metal atoms, made self-consistent at the one k-point (¼, ¼, ¼). Each run begins with a rough one in PBEsol, which in a charged cell gives a BRMIX warning, as it starts from neutral atoms. Every run is a single point at a structure that r²SCAN relaxed in our DFT code, in a cell that a learned potential had quenched. A defect's structure is a minimum from a search about one site. It needn't be the lowest there, nor its charge the stable one. The cell has one defect for about 100 O, and a uniform background cancels any charge. Its O are matched to the perfect film's by the least movement, which also names any vacant site, and a distance from the defect is from the nearest of that site and its H. The O K edge is the absorption of X-rays by one O's 1s electron, in the dipole approximation, as the mean of three polarisations. The cell is made self-consistent, without spin, with a whole 1s electron or half of one taken from that O and from the cell, in the meta-GGA r²SCAN or LAK. With that density held, the empty levels are found at four special k-points. A line's energy is its level, plus the cost in total energy of the whole hole in the same functional, plus one constant for each method, which puts crystalline ZnO's highest peak at 537.6 eV, the median of seven published spectra, which span 1.1 eV. Lines are Gaussians, 1 eV wide at half height, and there are no vibrations or excitations of a second electron. Everything is for 528 to 548 eV. The edge is where the cross-section first reaches 0.25 Mb, the mean energy is weighted by it, and a peak is a maximum that stands out by 3% of the highest. An initial-state shift is the depth of r²SCAN's 1s level with no hole, less the mean in the perfect cell. For that, the levels of the half of the atoms that lie furthest from the defect are aligned with the perfect cell's. The O is the hydroxyl's, or at a vacancy the one within 4 Å whose level the vacancy changes most, up or down. It's compared with the O at the same site of the perfect film. A film's spectrum would be the mean over all its O. The initial-state shifts aren't corrected for the charged defect's periodic images or background. In, Ga and Zn count as bonded to O within 2.65, 2.35 and 2.5 Å, and to H within 2.45, 2.2 and 2.25, and H to O within 1.3. Sites with no such form, which can be most of them, give no value. Two sites that lead to one form count once, and a quantity is over those that have it in all its methods.", "film's_making": "The film is modelled by 6 cubic, periodic and stoichiometric cells of 168 atoms, with no surface and no hydrogen of their own. A learned potential cooled each from a melt, at 10 K/ps from 1,900 to 700 K, at no pressure. 2 more of this film's cells were dropped for beginning to crystallise. r²SCAN relaxed the cells to zero pressure, though a cube keeps a shear stress of about 1 GPa, and aged them: it put a vacancy (neutral, and +2) or a proton at each O, or a hydride beside each metal atom, relaxed, undid that and relaxed again, and kept any form that was over 0.04 eV lower with no O–O or metal–metal bond. A wider search can still find lower ones. A sputtered or ALD film isn't made so, and its structure may differ.", "known_errors": "At three sites in r²SCAN with a whole hole, a 3×3×3 mesh in place of the four k-points changed the cross-section by 1% on average, and moved the edge and peaks by at most 0.1 eV, though a faint peak can come or go. No larger cell was tried, and no second code has repeated a spectrum.", "lab_check": "Six measured peaks of crystalline β-Ga₂O₃, In₂O₃ and Mg(OH)₂ were compared with our nearest ones. On the scale that we had fixed beforehand, from the highest peaks of ZnO and MgO, r²SCAN's with a whole hole were 1.0 eV off on average, or 30% of the peaks' spacing, which misses our bar of 15%. That matched different peaks of MgO, so after seeing the spectra we set the scale here on ZnO alone. On it the miss is 0.5 eV (15%) with a whole hole in either functional, which is no fresh test. Half a hole does as well on the oxides, but gives no separate first peak in the hydroxide. The heights weren't checked, and we found no measured spectrum of a film like these or of a defect.", "summary_of": "O K edges", "density_g/cm³": 6.31, "cells": 6, "the change from the perfect film in the edge of a hydroxyl's O at charge +1, in eV": {"values": 25, "how_many_of_those_are_of_a_form_that": {"lies over another that a wider search found at its site": 2, "leaves a lasting rearrangement of the film": 6, "relaxes to another structure in HSE06": 2}, "mean": {"r²SCAN, whole hole": 1.83, "r²SCAN, half a hole": 2.01, "LAK, whole hole": 1.94}, "standard_deviation": {"r²SCAN, whole hole": 0.26, "r²SCAN, half a hole": 0.31, "LAK, whole hole": 0.27}, "least": {"r²SCAN, whole hole": 1.39, "r²SCAN, half a hole": 1.36, "LAK, whole hole": 1.47}, "most": {"r²SCAN, whole hole": 2.26, "r²SCAN, half a hole": 2.5, "LAK, whole hole": 2.38}, "mean_by_the_atom's_neighbours,_or_for_a_hydroxyl's_H_by_its_O's": {"In2Zn (8 values)": {"r²SCAN, whole hole": 1.92, "r²SCAN, half a hole": 2.09, "LAK, whole hole": 2.03}, "In3 (7 values)": {"r²SCAN, whole hole": 1.7, "r²SCAN, half a hole": 1.81, "LAK, whole hole": 1.81}}}, "the change from the perfect film in the mean energy of a hydroxyl's O at charge +1, in eV": {"values": 25, "how_many_of_those_are_of_a_form_that": {"lies over another that a wider search found at its site": 2, "leaves a lasting rearrangement of the film": 6, "relaxes to another structure in HSE06": 2}, "mean": {"r²SCAN, whole hole": 1.03, "r²SCAN, half a hole": 1.48, "LAK, whole hole": 1.06}, "standard_deviation": {"r²SCAN, whole hole": 0.25, "r²SCAN, half a hole": 0.24, "LAK, whole hole": 0.26}, "least": {"r²SCAN, whole hole": 0.31, "r²SCAN, half a hole": 0.78, "LAK, whole hole": 0.31}, "most": {"r²SCAN, whole hole": 1.46, "r²SCAN, half a hole": 1.99, "LAK, whole hole": 1.51}, "mean_by_the_atom's_neighbours,_or_for_a_hydroxyl's_H_by_its_O's": {"In2Zn (8 values)": {"r²SCAN, whole hole": 0.81, "r²SCAN, half a hole": 1.28, "LAK, whole hole": 0.83}, "In3 (7 values)": {"r²SCAN, whole hole": 1.17, "r²SCAN, half a hole": 1.59, "LAK, whole hole": 1.19}}}, "the edge of a hydroxyl's O at charge +1, in eV": {"values": 25, "how_many_of_those_are_of_a_form_that": {"lies over another that a wider search found at its site": 2, "leaves a lasting rearrangement of the film": 6, "relaxes to another structure in HSE06": 2}, "mean": {"r²SCAN, whole hole": 533.28, "r²SCAN, half a hole": 533.29, "LAK, whole hole": 533.34}, "standard_deviation": {"r²SCAN, whole hole": 0.42, "r²SCAN, half a hole": 0.51, "LAK, whole hole": 0.43}, "least": {"r²SCAN, whole hole": 532.39, "r²SCAN, half a hole": 532.26, "LAK, whole hole": 532.47}, "most": {"r²SCAN, whole hole": 533.97, "r²SCAN, half a hole": 534.35, "LAK, whole hole": 533.99}, "mean_by_the_atom's_neighbours,_or_for_a_hydroxyl's_H_by_its_O's": {"In2Zn (8 values)": {"r²SCAN, whole hole": 533.22, "r²SCAN, half a hole": 533.19, "LAK, whole hole": 533.27}, "In3 (7 values)": {"r²SCAN, whole hole": 532.95, "r²SCAN, half a hole": 532.91, "LAK, whole hole": 533.01}}}, "the mean energy of a hydroxyl's O at charge +1, in eV": {"values": 25, "how_many_of_those_are_of_a_form_that": {"lies over another that a wider search found at its site": 2, "leaves a lasting rearrangement of the film": 6, "relaxes to another structure in HSE06": 2}, "mean": {"r²SCAN, whole hole": 539.34, "r²SCAN, half a hole": 539.95, "LAK, whole hole": 539.34}, "standard_deviation": {"r²SCAN, whole hole": 0.23, "r²SCAN, half a hole": 0.24, "LAK, whole hole": 0.23}, "least": {"r²SCAN, whole hole": 538.85, "r²SCAN, half a hole": 539.35, "LAK, whole hole": 538.8}, "most": {"r²SCAN, whole hole": 539.73, "r²SCAN, half a hole": 540.25, "LAK, whole hole": 539.75}, "mean_by_the_atom's_neighbours,_or_for_a_hydroxyl's_H_by_its_O's": {"In2Zn (8 values)": {"r²SCAN, whole hole": 539.2, "r²SCAN, half a hole": 539.82, "LAK, whole hole": 539.2}, "In3 (7 values)": {"r²SCAN, whole hole": 539.43, "r²SCAN, half a hole": 539.95, "LAK, whole hole": 539.44}}}}